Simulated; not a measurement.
{"formula": "La2Ru3Al", "space_group": "P6_3/mmc", "property": "electric field gradients and quadrupole couplings", "method": {"name": "r²SCAN", "program": "dft", "known_error": "In our tests on 74 crystals, none a known magnet or with a U, 83 quadrupole couplings lay typically 10% from the measured ones, but small ones can be far off, and in four salts with nearly degenerate d orbitals Fe's Mössbauer splittings were mostly 1.6 to 3 times too large."}, "notes": ["The gradients are for atoms at rest. Vzz is the tensor's principal value of largest size. A coupling is the size of eQVzz/h, for the isotope's tabulated quadrupole moment Q (Stone, IAEA, INDC(NDS)-0833, 2021).", "The gradients are those of the magnetic state, whose order, uneven filling of the orbitals or slight distortion can give a site a gradient or an asymmetry that the structure's symmetry forbids. Where it makes a site's atoms differ, the largest is given. An NQR line leaves out the hyperfine field of that order, which would split it.", "The remaining notes are on the crystal's structure and ground state.", "r²SCAN can give a metal moments that are too large, or that the real one lacks, and can choose the wrong order."], "caution": "Some of these results are doubtful; see the notes after them.", "structure": {"cell": {"a": 5.557, "c": 8.646}, "sites": [["La", "4f", "1/3", "2/3", 0.0703], ["Ru", "6h", 0.8326, 0.6652, 0.25], ["Al", "2a", 0, 0, 0]], "relaxed_in": "r²SCAN", "starting_structure": "a calculated one from the Open Quantum Materials Database"}, "values": {"sites": {"La": {"Vzz_1e21_V_per_m2": 4.08, "asymmetry": 0.0, "isotope": "139La", "quadrupole_coupling_size_MHz": 20.3, "highest_NQR_line_MHz": 4.35}, "Ru": {"Vzz_1e21_V_per_m2": -6.65, "asymmetry": 0.62, "isotope": "101Ru", "quadrupole_coupling_size_MHz": 74.0, "highest_NQR_line_MHz": 20.9}, "Al": {"Vzz_1e21_V_per_m2": -2.2, "asymmetry": 0.0, "Vzz_axis": "along c", "isotope": "27Al", "quadrupole_coupling_size_MHz": 7.81, "highest_NQR_line_MHz": 2.34}}}, "ground_state": {"method": "r²SCAN", "program": "dft", "energy_above_hull_meV_per_atom": 93, "magnetic_order": "ferromagnetic", "kind_of_order_is_decided_in_this_method": false}, "notes_on_the_results": {"notes": ["By Löwdin's projections, Al's p orbital along the axis of Vzz holds 0.79 electrons, and the two across it 0.66 each on average. These counts move charge from anions to cations, so they compare only between sites with like neighbours, and to about 0.03 electron. In our tests an imbalance of under 0.2 electron followed the gradient poorly.", "At La and Ru, a coarser mesh of k-points may change the gradient by up to a quarter, or by 0.04 × 10²¹ V/m² where it is small.", "The remaining notes are on the crystal's structure and ground state.", "The magnetic order is undecided, since the lowest states are too close to rank with confidence.", "The ground state leaves out spin–orbit coupling, which is strong on Ru, and can change or remove the moments, and with them the order and any gap."]}, "run_times": {"this_property": ["r²SCAN single point with electric field gradients, 2 runs (12 atoms, spin-polarised): 24 s (486 k-points) and 36 s (1,152 k-points) on 16 vCPUs (AMD EPYC).", "r²SCAN single point (12 atoms, 486 k-points, spin-polarised): 36 s on 16 vCPUs (AMD EPYC).", "Together these used 26 vCPU-minutes."]}}